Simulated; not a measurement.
{"material": "amorphous SiO₂/largely crystalline HfO₂ with an oxide layer of 75% Al and 25% La", "family": "dipole layers between amorphous silica and largely crystalline hafnia", "design": {"dopant": "Al", "codopant": "La", "share": 25}, "added_cations_1e14_per_cm2": {"Al": 5.44, "La": 1.81}, "method": "Learned potentials made this structure. NEP89 quenched the two films, and PET-MAD relaxed them, and then, with every mass set to 25 u, melted the middle of the stack at 5000 K, held it at 3200 K for 4.5 ps, cooled it to 1400 K in 9 ps and then to 100 K, and relaxed it. r²SCAN at 500 eV (PAW, Γ point, dipole correction) then relaxed it for up to 12 steps, towards 0.12 eV/Å. Atoms tagged 0 stayed where the potentials put them, and those tagged 2 moved as one body. The undoped stacks' and crystalline oxides' values were calculated beforehand in the DFT code, with the same PAW files. A threshold shift is the vacuum step of a blank, which is the same stack with a layer of HfO₂, less this stack's.", "check_against_measurements": "This method missed its check: for six elements, differences between mean shifts were 0.32 V off, where 0.25 was allowed and predicting no change gives 0.44. That supports a large change's direction, and not its size. The other quantities are unchecked. Measured with Al alone, in other stacks: +40 mV for each 10¹⁴/cm² (Suarez-Segovia et al., IEEE Electron Device Letters), and +0.12 V for 0.56 nm of its oxide (Zheng et al., IEEE Transactions on Electron Devices, 2022).", "limits": "There is no silicon channel, gate metal or fixed charge, and the layer was put at the interface by hand. The potentials have no explicit long-range electrostatics. PET-MAD's energies favour large dipoles more than r²SCAN's do, so it probably exaggerates differences between layers. The slab's free faces can set its gap. The melt's height is fixed by an assumed volume for each oxide, which the added thickness mostly repeats.", "note": "This is one small glass. Its step scatters from glass to glass by 0.6 to 1.2 V, depending on the layer, so only the mean of many is a prediction. A state's shares are as the DFT code divides it among the atoms, and another division would give other shares.", "zero_of_the_shifts": "The blank only adds HfO₂ to HfO₂, which should shift nothing, yet its vacuum step lies 0.26 ± 0.05 V from that of the stack with no layer, for an unknown cause. So the zero of these shifts is unsure by about that much, and those from the blank were mostly more negative than the measured ones. This layer's mean shift is negative from the blank and positive from the stack with no layer, so the calculation doesn't show which way it moves a threshold.", "threshold_shift_of_all_cells_V": {"mean": -0.22, "standard_error": 0.081, "cells": 126, "mean_from_the_stack_with_no_layer": 0.052}, "r2SCAN": {"vacuum_step_hafnia_less_silica_eV": -2.473, "slab_gap_eV": 3.593, "highest_filled_state_shares": {"O": 0.95, "Si": 0.02, "Hf": 0.01, "Al": 0.01, "La": 0.02}, "lowest_empty_state_shares": {"O": 0.4, "Si": 0.0, "Hf": 0.6, "Al": 0.0, "La": 0.0}, "threshold_shift_V": 0.696, "largest_force_left_eV_per_angstrom": 0.11, "dopants": {"Al": {"effective_coordination_number": 3.86, "oxygen_bond_angstrom": 1.774, "share_of_its_oxygens_on_Si": 0.39, "share_of_its_oxygens_on_Hf": 0.44}, "La": {"effective_coordination_number": 4.12, "oxygen_bond_angstrom": 2.326, "share_of_its_oxygens_on_Si": 0.9, "share_of_its_oxygens_on_Hf": 0.4}}, "Si_O_Si_bridges": 36, "oxygens_on_one_Si": 24, "O_O_bonds": 0}, "structure_from_the_learned_potentials": {"cell_angstrom": [10.5, 10.5, 29.0], "elements": "O O Si O Si Si Si O O O O Si O O O O O O O Si O Si O Si O Si Si O O Si O Si O O O O O Si O O Si O Si Si O O Si O O O O Si Si O O O Si O Si O O O O O O O O Si O Si Si O O O O O Hf O O Hf Hf Hf O O Hf O O O O O Hf O O Hf Hf Hf Hf O O O O O Hf O Hf O O O Hf O O O O O O O Hf Hf Hf Hf Hf O Hf Hf O O O O O O Hf O O Hf O O O Hf O O Hf O O O O Al O Al O O La O O Al O Al O Al O La Al O O O", "tags": "10101110010010010110101010010010010000111011101000000100111001110110001011212111111121122221121212111121122121122222111111212111111121111221111111111111111111111111", "positions_angstrom": [[3.412, 1.241, 9.857], [4.858, 1.587, 7.548], [5.117, 7.073, 9.376], [4.294, 5.002, 6.627], [0.576, 4.699, 11.587], [3.275, 3.49, 12.061], [2.837, 8.512, 14.096], [9.667, 4.363, 6.031], [8.791, 8.791, 8.175], [0.547, 6.268, 11.946], [9.619, 6.216, 7.695], [8.195, 3.984, 6.652], [4.668, 6.199, 10.627], [8.882, 0.385, 5.08], [7.023, 5.058, 6.296], [9.987, 4.516, 10.366], [2.601, 3.229, 5.815], [3.089, 1.948, 12.506], [9.279, 0.132, 9.724], [2.325, 1.642, 5.916], [5.119, 7.226, 17.304], [7.65, 1.052, 5.926], [0.999, 0.12, 15.849], [9.894, 7.629, 8.431], [4.02, 9.408, 11.329], [5.708, 5.776, 6.884], [1.197, 8.036, 6.155], [0.208, 3.967, 13.015], [0.794, 8.129, 7.753], [0.125, 5.529, 6.601], [5.947, 8.376, 9.868], [8.999, 10.402, 8.18], [2.305, 1.253, 7.519], [3.736, 7.24, 13.603], [0.942, 1.291, 5.173], [7.701, 0.554, 7.478], [5.988, 5.991, 8.471], [3.509, 1.893, 8.426], [8.79, 0.842, 12.383], [8.37, 6.579, 12.205], [4.348, 5.758, 13.833], [0.524, 9.231, 5.303], [5.631, 9.232, 11.253], [10.287, 9.868, 16.591], [9.771, 5.777, 14.943], [8.339, 3.732, 8.249], [0.009, 4.366, 14.579], [3.242, 3.494, 8.435], [4.696, 9.592, 6.992], [5.389, 7.23, 6.222], [7.774, 2.646, 5.873], [4.857, 0.524, 6.291], [4.173, 8.086, 6.9], [7.242, 4.371, 10.67], [3.883, 7.493, 8.393], [3.593, 0.827, 5.307], [8.566, 3.875, 9.871], [2.768, 9.45, 17.659], [9.741, 7.235, 11.628], [1.544, 5.079, 7.261], [6.196, 0.616, 5.392], [8.723, 2.394, 10.522], [3.356, 4.551, 13.321], [9.849, 7.388, 10.01], [0.556, 6.672, 5.534], [0.643, 0.9, 11.342], [9.932, 8.642, 12.334], [10.387, 0.167, 5.66], [2.803, 8.039, 6.039], [2.924, 4.26, 7.03], [9.566, 1.071, 10.975], [10.269, 0.291, 7.27], [5.067, 2.77, 20.571], [8.592, 1.119, 21.071], [6.147, 4.508, 22.096], [0.55, 0.882, 19.289], [1.872, 6.255, 23.073], [5.091, 6.257, 20.657], [9.612, 3.141, 15.132], [1.569, 6.097, 19.372], [3.027, 0.514, 16.215], [1.596, 9.511, 19.326], [3.49, 2.138, 15.108], [8.504, 8.045, 21.129], [9.557, 1.006, 22.851], [7.252, 2.61, 19.479], [9.275, 3.013, 17.916], [6.146, 1.008, 22.104], [8.343, 2.756, 23.198], [3.202, 8.006, 23.035], [7.035, 6.26, 21.478], [0.516, 7.889, 19.929], [1.383, 4.722, 15.491], [1.872, 9.752, 23.077], [4.17, 7.994, 21.216], [7.036, 2.757, 21.478], [1.791, 2.664, 19.23], [8.341, 6.25, 23.193], [7.129, 1.634, 17.35], [7.788, 6.313, 19.525], [7.496, 4.96, 17.052], [10.092, 6.228, 18.093], [9.559, 4.506, 22.838], [4.922, 0.718, 16.947], [5.344, 2.118, 18.456], [3.198, 1.004, 23.024], [0.121, 2.748, 22.135], [2.109, 9.516, 13.024], [7.036, 9.758, 21.481], [8.569, 4.42, 21.026], [2.59, 6.212, 21.236], [8.341, 9.752, 23.204], [0.12, 6.254, 22.137], [0.12, 9.752, 22.146], [6.145, 8.008, 22.105], [0.832, 4.501, 23.911], [4.076, 4.544, 21.163], [4.124, 0.981, 21.235], [2.684, 0.35, 11.446], [8.989, 4.695, 18.971], [3.291, 3.793, 16.031], [3.656, 9.534, 15.054], [9.558, 8.006, 22.847], [8.936, 7.975, 19.051], [3.2, 4.508, 23.023], [0.134, 8.856, 17.803], [2.193, 6.564, 17.457], [2.607, 9.821, 21.151], [3.512, 1.284, 19.259], [4.568, 5.322, 15.363], [0.556, 6.714, 16.147], [5.12, 9.752, 20.615], [0.832, 1.006, 23.92], [8.75, 1.181, 18.901], [9.2, 0.386, 17.097], [7.947, 9.808, 19.427], [2.979, 4.489, 19.395], [1.871, 2.753, 23.071], [0.831, 8.001, 23.918], [6.754, 2.281, 14.884], [7.993, 3.199, 16.249], [4.8, 3.563, 17.399], [2.194, 2.54, 17.317], [2.607, 2.672, 21.216], [7.065, 7.136, 14.973], [6.362, 0.845, 15.899], [7.09, 10.008, 15.18], [3.573, 7.791, 17.703], [6.255, 8.449, 12.511], [9.62, 8.782, 15.507], [6.732, 1.961, 12.344], [5.795, 5.647, 12.971], [7.819, 7.822, 17.306], [6.59, 6.529, 16.708], [0.456, 4.322, 19.555], [6.997, 7.05, 13.17], [2.017, 4.053, 11.174], [7.832, 8.577, 15.695], [1.631, 7.826, 14.977], [10.426, 10.274, 13.591], [5.715, 4.994, 11.226], [3.126, 7.833, 19.445], [4.792, 3.517, 11.445], [6.2, 0.259, 11.231]]}, "structure_after_r2SCAN": {"cell_angstrom": [10.5, 10.5, 29.0], "elements": "O O Si O Si Si Si O O O O Si O O O O O O O Si O Si O Si O Si Si O O Si O Si O O O O O Si O O Si O Si Si O O Si O O O O Si Si O O O Si O Si O O O O O O O O Si O Si Si O O O O O Hf O O Hf Hf Hf O O Hf O O O O O Hf O O Hf Hf Hf Hf O O O O O Hf O Hf O O O Hf O O O O O O O Hf Hf Hf Hf Hf O Hf Hf O O O O O O Hf O O Hf O O O Hf O O Hf O O O O Al O Al O O La O O Al O Al O Al O La Al O O O", "tags": "10101110010010010110101010010010010000111011101000000100111001110110001011212111111121122221121212111121122121122222111111212111111121111221111111111111111111111111", "positions_angstrom": [[3.441, 1.22, 9.855], [4.858, 1.587, 7.548], [5.122, 7.073, 9.376], [4.294, 5.002, 6.627], [0.639, 4.712, 11.561], [3.31, 3.483, 12.037], [2.95, 8.5, 14.045], [9.667, 4.363, 6.031], [8.791, 8.791, 8.175], [0.642, 6.288, 11.897], [9.619, 6.216, 7.695], [8.195, 3.984, 6.652], [4.691, 6.194, 10.633], [8.882, 0.385, 5.08], [7.023, 5.058, 6.296], [10.024, 4.538, 10.358], [2.601, 3.229, 5.815], [3.097, 1.948, 12.512], [9.301, 0.124, 9.725], [2.325, 1.642, 5.916], [5.273, 7.167, 17.285], [7.65, 1.052, 5.926], [1.139, 0.07, 15.833], [9.894, 7.629, 8.431], [4.2, 9.502, 11.474], [5.708, 5.776, 6.884], [1.197, 8.036, 6.155], [0.296, 4.008, 13.013], [0.794, 8.129, 7.753], [0.125, 5.529, 6.601], [5.955, 8.377, 9.857], [8.999, 10.402, 8.18], [2.305, 1.253, 7.519], [3.868, 7.232, 13.583], [0.942, 1.291, 5.173], [7.701, 0.554, 7.478], [5.988, 5.991, 8.471], [3.509, 1.893, 8.426], [8.902, 0.89, 12.396], [8.46, 6.429, 12.196], [4.426, 5.727, 13.809], [0.524, 9.231, 5.303], [5.789, 9.233, 11.265], [10.456, 9.787, 16.585], [9.94, 5.846, 14.927], [8.339, 3.732, 8.249], [0.125, 4.408, 14.58], [3.242, 3.494, 8.435], [4.696, 9.592, 6.992], [5.389, 7.23, 6.222], [7.774, 2.646, 5.873], [4.857, 0.524, 6.291], [4.173, 8.086, 6.9], [7.272, 4.32, 10.663], [3.883, 7.493, 8.393], [3.593, 0.827, 5.307], [8.611, 3.872, 9.86], [2.942, 9.377, 17.629], [9.778, 7.185, 11.62], [1.544, 5.079, 7.261], [6.196, 0.616, 5.392], [8.828, 2.398, 10.504], [3.399, 4.566, 13.274], [9.86, 7.396, 10.012], [0.556, 6.672, 5.534], [0.714, 0.836, 11.313], [9.861, 8.58, 12.377], [10.387, 0.167, 5.66], [2.803, 8.039, 6.039], [2.924, 4.26, 7.03], [9.642, 1.062, 10.959], [10.269, 0.291, 7.27], [5.212, 2.663, 20.585], [8.741, 1.006, 21.076], [6.294, 4.4, 22.1], [0.699, 0.786, 19.3], [2.019, 6.147, 23.077], [5.243, 6.149, 20.666], [9.704, 3.201, 15.14], [1.73, 6.001, 19.376], [3.163, 0.48, 16.173], [1.768, 9.423, 19.308], [3.608, 2.146, 15.122], [8.653, 7.94, 21.135], [9.705, 0.898, 22.855], [7.383, 2.487, 19.487], [9.389, 2.924, 17.924], [6.293, 0.9, 22.107], [8.491, 2.648, 23.201], [3.349, 7.898, 23.038], [7.182, 6.153, 21.482], [0.682, 7.816, 19.939], [1.493, 4.698, 15.511], [2.02, 9.644, 23.08], [4.316, 7.885, 21.221], [7.183, 2.649, 21.482], [1.93, 2.564, 19.248], [8.489, 6.142, 23.197], [7.275, 1.515, 17.353], [7.944, 6.216, 19.535], [7.613, 4.887, 17.039], [10.254, 6.14, 18.13], [9.706, 4.399, 22.842], [5.054, 0.643, 16.921], [5.483, 2.016, 18.448], [3.345, 0.896, 23.028], [0.268, 2.64, 22.138], [2.12, 9.414, 12.966], [7.183, 9.65, 21.485], [8.716, 4.305, 21.028], [2.745, 6.122, 21.242], [8.488, 9.644, 23.208], [0.267, 6.146, 22.141], [0.267, 9.644, 22.15], [6.292, 7.9, 22.109], [0.98, 4.393, 23.914], [4.224, 4.435, 21.169], [4.272, 0.875, 21.242], [2.754, 0.334, 11.454], [9.157, 4.598, 18.981], [3.397, 3.771, 16.077], [3.78, 9.601, 14.911], [9.705, 7.898, 22.85], [9.088, 7.874, 19.053], [3.347, 4.4, 23.026], [0.326, 8.749, 17.771], [2.357, 6.472, 17.47], [2.758, 9.715, 21.158], [3.648, 1.186, 19.263], [4.65, 5.274, 15.336], [0.702, 6.732, 16.176], [5.27, 9.644, 20.623], [0.979, 0.898, 23.924], [8.888, 1.076, 18.897], [9.375, 0.293, 17.125], [8.085, 9.695, 19.431], [3.129, 4.395, 19.404], [2.018, 2.645, 23.075], [0.978, 7.893, 23.922], [6.9, 2.181, 14.888], [8.104, 3.126, 16.261], [4.951, 3.47, 17.409], [2.313, 2.489, 17.341], [2.761, 2.57, 21.229], [7.198, 7.048, 14.957], [6.517, 0.742, 15.897], [7.269, 9.904, 15.208], [3.722, 7.711, 17.69], [6.441, 8.392, 12.471], [9.791, 8.701, 15.51], [6.83, 1.98, 12.308], [5.87, 5.596, 12.95], [7.995, 7.714, 17.29], [6.73, 6.454, 16.688], [0.604, 4.22, 19.578], [7.106, 6.967, 13.15], [2.059, 4.034, 11.135], [8.01, 8.465, 15.678], [1.842, 7.807, 15.041], [10.469, 10.212, 13.572], [5.745, 4.971, 11.193], [3.29, 7.745, 19.436], [4.821, 3.494, 11.416], [6.427, 0.228, 11.197]]}, "run_times": ["melt and quench of 2 cells with the learned potential PET-MAD, 64 runs (164 atoms): 3,128 to 5,920 s each on 4 vCPUs (AMD EPYC).", "r²SCAN relaxation, 128 runs (164 atoms): 128 to 1,549 s each on 16 vCPUs (AMD EPYC, Intel Xeon).", "HSE06 single point, 4 runs (164 atoms): 584 to 747 s each on 16 vCPUs (Intel Xeon)."]}